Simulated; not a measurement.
{"formula": "OsP2", "space_group": "Pnnm", "property": "each d shell's own U and V, and the gap and moments with them", "method": {"name": "linear response for U and V in r²SCAN, starting from the crystal as relaxed in r²SCAN", "program": "dft", "settings": {"element": "Os"}, "run_in": "r²SCAN+U+V", "as_run": ["The DFT code calculated U and V by linear response in r²SCAN, without spin and with no atom moved, and repeated that until they were self-consistent."], "by_quantity": ["band gap: r²SCAN with its own U and V"], "in_general": "U, the repulsion within a d shell, and V, that with the ligands' p shells, come from their occupations' response to shifted levels, self-consistently in r²SCAN, on the ground state's structure and magnetic order. A U belongs to its functional and orbitals, here the 2+ ions'. Gaps missed measured ones by 0.4 eV on average in chlorides, bromides and chalcogenides, and 1 in oxides. MnF₂'s is over 3 eV too narrow. The DFT code calculates the states, their responses and each U and V. Our own scripts take means, gaps and orbitals' shares from its outputs, and the middle of any V that it gives only as a range.", "caveats": ["U and V are calculated, but the orbitals on which they act were chosen here partly for giving gaps nearer to some measured ones, perhaps including this crystal's."]}, "notes": ["The DFT code calculated U and V by linear response in r²SCAN, without spin and with no atom moved, and repeated that until they were self-consistent."], "values": {"mean_U_by_linear_response_in_r²SCAN_in_eV": 4.53, "mean_V_to_the_ligands_by_linear_response_in_r²SCAN_in_eV": 0.43, "band_gap_by_r²SCAN+U+V_in_eV": 1.04, "band_gap_by_r²SCAN+U_with_its_own_U_and_no_V_in_eV": 0.97, "largest_moment_of_an_atom_by_r²SCAN+U+V_in_μB": 0}, "structure": {"cell": {"a": 5.101, "b": 5.909, "c": 2.943}, "sites": [["Os", "2a", 0, 0, 0], ["P", "4g", 0.1633, 0.3729, 0]], "relaxed_in": "r²SCAN", "starting_structure": "a measured one from the Crystallography Open Database"}, "notes_on_the_results": {"notes": ["U: Os 4.53 eV. V: Os–P 0.47 eV at 2.36 Å and 0.41 eV at 2.38 Å.", "Raising the d levels of one Os atom drives electrons out of its shell at 0.470 per eV with the potential held, and at 0.158 once the other electrons have responded. U is roughly the difference of those two rates' reciprocals.", "Occupations of the natural d orbitals, out of 1: Os, 6.98 electrons, 0.89, 0.87, 0.62 × 2, 0.50 of each spin.", "Band gap: U and V give 1.04 eV, the same U alone gives 0.97 eV, and plain r²SCAN gives 0.91 eV.", "Within 0.3 eV of the k-mesh's band edges, the valence band is 88% P p and 4% Os d, and the conduction band 98% P p. Here d is counted on the 2+ ions' orbitals."]}, "run_times": {"this_calculation": ["r²SCAN+U+V self-consistent Hubbard parameters by DFPT with ground states and bands (6 atoms, 16 k-points, 8-point q-mesh): 2.6 min on 4 vCPUs (Intel Xeon)."]}}